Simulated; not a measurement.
{"formula": "Cs3Ca2CdCl9", "space_group": "P-3m1", "property": "band gap", "method": {"name": "HSE06, without phonons or spin–orbit coupling, but for the values that name the coupling", "program": "dft"}, "notes": ["HSE06's band edges were sought on its k-mesh, at points where the ground state's bands lie at or near their edges, and where its own levels pointed to a narrower gap. So a place that symmetry doesn't fix is usually taken from those bands, and is only rough.", "Coordinates of k are in the reciprocal axes of the conventional cell."], "structure": {"cell": {"a": 7.516, "c": 9.21}, "sites": [["Cs", "1a", 0, 0, 0], ["Cs", "2d", "1/3", "2/3", 0.3354], ["Ca", "2d", "1/3", "2/3", 0.83], ["Cd", "1b", 0, 0, 0.5], ["Cl", "3e", 0.5, 0, 0], ["Cl", "6i", 0.1639, 0.8361, 0.6632]], "relaxed_in": "r²SCAN+rVV10", "starting_structure": "a calculated one from the Alexandria database"}, "values": {"band_gap_eV": 5.93, "gap_type": "indirect", "valence_top_at": "A", "conduction_bottom_at": "Γ", "least_direct_gap_eV": 6.07, "least_direct_gap_at": "near k = (0, 0, 0.08)", "band_gap_with_spin_orbit_eV": 5.9}, "ground_state": {"method": "r²SCAN+rVV10", "program": "dft", "energy_above_hull_meV_per_atom": 0, "band_gap_eV": 5.14, "magnetic_order": "none"}, "notes_on_the_results": {"notes": ["The gap with spin–orbit coupling is HSE06's, less the 0.03 eV that the coupling takes from the gap in r²SCAN on this structure."], "on_the_method": {"known_error": "In our tests on ten ionic halides to which it gave 4 to 6 eV, HSE06 was 1.1 to 2.6 eV narrower than the measured band gap."}}, "run_times": {"this_property": ["HSE06 single point with band energies (15 atoms, 18 k-points, bands at 3 k-points): 14 s on 16 vCPUs (AMD EPYC).", "r²SCAN single point, 2 runs (15 atoms): 6 s (18 k-points) and 10 s (100 k-points) on 4 vCPUs (AMD EPYC).", "r²SCAN single point with band energies, 3 runs (15 atoms, 18 k-points): from 7 s (bands at 6 k-points) to 10 s (bands at 24 k-points) on 4 vCPUs (AMD EPYC), summing to 24 s.", "r²SCAN+SOC single point with band energies (15 atoms, 18 k-points, with a search for the band edges over many further k-points): 17 s on 16 vCPUs (Intel Xeon).", "Together these used 11 vCPU-minutes.", "Of these, the runs added for a study of the band edges with spin–orbit coupling (methods run: r²SCAN, r²SCAN+SOC) used 7.2 vCPU-minutes.", "A calculation may also rest on runs that weren't added for it."]}}